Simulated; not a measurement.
{"property": "migration barrier, by several methods", "host": "Al2O3", "host_structure": "corundum", "defect": "interstitial Sb", "charge": -1, "unpaired_electrons": 0, "definition": "The highest point of the lowest path that was found on which the guest can travel without end in at least one direction, counted from the defect's lowest form (a form is a relaxed local minimum), at a fixed charge and spin. As for diffusion in equilibrium, the path needn't pass through that form, though a guest that starts there has to get out of it first. The guest may take a host atom's site while that atom stays beside it (within 3.3 Å for the lowest form, unless the path has a lower one, and about 4.7 Å on the way, or 0.3 Å more in the larger cell). It leaves out the energy to form the defect, and any trapping at others. That path is r²SCAN's, for travel in all three dimensions. A rough first look in r²SCAN tried the charges +5, +3, +1 and −1. This one was taken as the lowest of those over part of the gap. It needn't be the stable one at a given Fermi level.", "in_every_method": "The structures are r²SCAN's, in fixed supercells on the host's r²SCAN lattice, and the other methods' values are at those. A method shares the doubts of those that it builds on. There is no zero-point, thermal or spin–orbit term, and the two functionals have no added dispersion term. The values are for supercells with no spin polarisation, and a state with opposite moments on two parts of the defect can be lower. A charged cell has a uniform background, and no correction, which would nearly cancel in a barrier.", "check_against_measurements": "The only measured barriers of interstitials in oxides were of H, Li and He in TiO₂, SnO₂ and In₂O₃. The methods agreed far better with each other than with those. The search can miss a lower form or path, which no later method would mend, and a measured barrier can include trapping or be along a harder direction.", "methods": [{"method": "r²SCAN", "program": "dft", "how": "Plane-wave PAW DFT, on the host's r²SCAN lattice, with the supercell fixed and all atoms free. Forms were relaxed from many starts and joined by climbing-image elastic bands, in r²SCAN at 420 eV, in 80 sites with one mean-value k-point. The search then went on from its low forms and hops in 270 sites with the Γ point. In all it took 178 relaxations and 181 bands in r²SCAN. r²SCAN's barrier is from single points on the deciding structures, at 520 eV with one mean-value k-point. Those runs were made earlier, and aren't among the times below.", "known_error": "It missed 5 measured barriers in oxides by 0.42 eV on average (at worst 1.16 too low).", "doubts": ["Some of these results are doubtful; see the notes after them."], "barrier_eV": 1.07, "notes_on_the_results": {"doubts": ["In r²SCAN a form with the displaced host atom further from the guest, or the host further rearranged, lies up to 0.2 eV below the lowest compact form. It isn't the zero here, so the barrier may be too low by that much, or the defect may break up before it travels."]}}, {"method": "HSE06", "program": "dft", "how": "r²SCAN's value, plus the change from r²SCAN to HSE06 in self-consistent single points, in 80 sites at 520 eV with one mean-value k-point.", "known_error": "It missed 5 measured barriers in oxides by 0.44 eV on average (at worst 1.17 too low).", "barrier_eV": 1.04}, {"method": "RPA+ on r²SCAN's orbitals", "program": "dft", "how": "r²SCAN's value, plus the change from r²SCAN to exact exchange with random-phase correlation and a local short-range correction, evaluated once on r²SCAN's orbitals. That is for the whole cell of 80 sites at 500 eV, without the cores' correlation, at the one k-point (½, ½, 0).", "known_error": "It missed 5 measured barriers in oxides by 0.47 eV on average (at worst 1.16 too low). Another k-point moved its change by up to 0.24 eV in a test with a small gap, and by 0.03 or less in four others.", "barrier_eV": 1.11, "each_run_with_its_scf": ["5.4 minutes on 32 vCPUs, with 14 GiB", "5.8 minutes on 32 vCPUs, with 14 GiB"]}, {"method": "RPA+ on HSE06's orbitals", "program": "dft", "how": "HSE06's value, plus the change from HSE06 to exact exchange with random-phase correlation and a local short-range correction, evaluated once on HSE06's orbitals. That is for the whole cell of 80 sites at 500 eV, without the cores' correlation, at the one k-point (½, ½, 0).", "known_error": "It missed 5 measured barriers in oxides by 0.47 eV on average (at worst 1.16 too low). Other k-points moved its change by up to 0.05 eV in five hops in Si and Ge.", "barrier_eV": 1.11, "each_run_with_its_scf": ["8.3 minutes on 32 vCPUs, with 20 GiB", "7.7 minutes on 32 vCPUs, with 20 GiB"]}, {"method": "CCSD(T) embedded in RPA+", "program": "dft", "how": "The value in RPA+ on HSE06's orbitals, plus the change when coupled cluster with singles, doubles and perturbative triples replaces it for 64 electrons on and around 1 Sb, 6 O and 4 Al, in the same cell and at the same k-point. It keeps about 8 to 11 virtual natural orbitals for each occupied one, with an MP2 correction for more. The rest of the crystal stays in RPA+.", "known_error": "It missed 5 measured barriers in oxides by 0.46 eV on average (at worst 1.13 too low). A larger region or more virtual orbitals moved it by up to 0.03 eV in five simple closed-shell hops.", "barrier_eV": 1.11, "each_run_with_its_scf_and_rpa": ["29.1 minutes on 32 vCPUs, with 36 GiB", "33.9 minutes on 32 vCPUs, with 36 GiB"]}], "warnings_in_those_runs": {"correlation_precision": "With these settings, the correlated method runs partly below double precision."}, "structures": {"about": "r²SCAN's places in the smaller cell, in Å, of the atoms near the change, at the minimum and then at the saddle, where like atoms are paired by nearness. The saddle needn't lie beside the minimum, so the arrows needn't show a single hop, and an atom's periodic image may be nearer to the guest than the place that is shown. A star marks CCSD(T)'s region.", "unit_cell_ang": [[4.759, 0.0, 0.0], [-2.379, 4.121, 0.0], [0.0, 0.0, 12.995]], "supercell_ang": [[4.759, 8.242, 0.0], [-4.759, 8.242, 0.0], [0.0, -5.495, 8.663]], "atoms": ["Sb* 0.00 0.00 0.00 → -0.51 0.68 -0.77", "O* 0.92 -1.20 1.28 → 0.38 -0.09 1.06", "Al* 1.24 -1.98 -0.27 → 0.96 -1.23 -0.35", "O* -0.21 -2.90 0.16 → -0.11 -2.55 0.23", "O* 2.84 -1.26 0.06 → 2.62 -1.23 0.25", "Al* 0.84 -1.12 3.05 → 0.83 -1.06 3.14", "O* 1.66 -2.45 -1.94 → 1.59 -2.41 -1.86", "Al* 0.80 1.74 1.64 → 0.85 1.63 1.59", "O* -0.77 1.71 -1.91 → -0.78 1.60 -2.54", "Al* -1.90 0.17 1.27 → -1.64 0.17 1.28", "O* 2.39 -3.69 0.23 → 2.49 -3.71 0.27", "O 1.67 -2.81 2.53 → 1.57 -2.56 2.36", "O 1.83 0.46 2.51 → 1.95 0.29 2.53", "O -1.05 -1.08 2.56 → -0.98 -1.13 2.59", "Al 1.10 1.68 -1.24 → 1.60 1.48 -1.29", "O 1.68 0.27 -2.18 → 1.84 0.01 -2.14", "O -0.86 1.51 2.49 → -0.83 1.48 2.45", "Al 3.44 -2.51 -1.20 → 3.28 -2.53 -1.10", "Al 0.80 -4.02 1.23 → 0.85 -3.87 1.11", "Al -1.52 2.96 -0.59 → -1.49 3.04 -0.42", "Al -1.54 0.23 -2.80 → -1.63 0.14 -3.06", "O -0.76 -1.28 -2.20 → -0.78 -1.36 -2.36", "O -2.51 1.65 0.29 → -2.63 1.73 0.41", "Al 3.26 -2.53 1.57 → 3.26 -2.49 1.58", "Al 3.20 0.26 1.06 → 3.30 0.24 1.16", "O 0.09 2.94 0.26 → 0.06 3.03 0.49", "O 2.42 1.69 0.18 → 2.44 1.65 0.27", "O -2.43 -1.38 0.31 → -2.32 -1.30 0.30", "Al -1.59 -2.57 1.56 → -1.56 -2.53 1.56", "Al -1.55 -2.52 -1.15 → -1.51 -2.47 -1.16", "Al 0.85 -1.09 -3.16 → 0.86 -1.16 -3.27", "O -3.15 0.13 -1.90 → -3.19 0.12 -1.97", "Al 0.87 -3.90 -2.79 → 0.90 -3.90 -2.72", "O 3.92 -1.02 2.39 → 4.01 -1.04 2.42"]}, "run_times": ["r²SCAN single point, in the DFT code, 2 runs (81 atoms): 7 to 8 s each on 16 vCPUs (AMD EPYC).", "HSE06 single point, in the DFT code, 2 runs (81 atoms): 21 to 23 s each on 16 vCPUs (AMD EPYC).", "RPA+ single point on r²SCAN's orbitals, in the DFT code, 2 runs (81 atoms): 325 to 348 s each on 32 vCPUs (AMD EPYC).", "RPA+ single point on HSE06's orbitals, in the DFT code, 2 runs (81 atoms): 463 to 501 s each on 32 vCPUs (AMD EPYC).", "CCSD(T) within RPA+ single point on HSE06's orbitals, in the DFT code, 2 runs (81 atoms): 1,745 to 2,039 s each on 32 vCPUs (AMD EPYC)."]}